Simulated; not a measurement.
{"formula": "ZnBeSe2", "space_group": "I-42d", "property": "point defect", "of": {"defect": "Li on Zn's site"}, "method": {"name": "HSE06 supercell at one k-point, with the atoms held where r²SCAN left them after a search in PBEsol, and corrected for its size", "program": "VASP 6.6.1, with our DFT code for the band gap and the permittivities, and pydefect 0.10.1 for the correction", "known_error": "Only two deep acceptors' levels were checked, which were 0.06 and 0.13 eV deeper than measured; it binds localised holes less deeply than our study in r²SCAN, by up to 2 eV in the widest gaps."}, "notes": ["Charges from +1 to −1 were calculated, in a supercell of 48 atoms whose images lie 10.1 Å apart. There, at one mean-value k-point, away from Γ, VASP relaxed eight defect structures with PBEsol, and then, with r²SCAN, the best at each charge that the defect held. A relaxation stops, often at its first step in the second functional, once it is predicted to gain under 4 meV more in the first or 8 meV in the second, and that gain is counted. One that runs out of steps may have up to 50 meV left. The size correction (after Kumagai and Oba) uses a static permittivity of 8.6 to 8.7 by axis.", "Only the nearest neighbours are listed, so longer bonds may be left out.", "The remaining notes are on the crystal's structure and ground state.", "The gap in r²SCAN is typically 20 to 30% too narrow, by our tests."], "caution": "Some of these results are doubtful; see the notes after them.", "structure": {"cell": {"a": 5.434, "c": 10.711}, "sites": [["Zn", "4a", 0, 0, 0], ["Be", "4b", 0, 0, 0.5], ["Se", "8d", 0.2815, 0.25, 0.125]], "relaxed_in": "r²SCAN", "starting_structure": "a calculated one, made by putting other elements into a structure from the Materials Project or the Crystallography Open Database and relaxing it with the learned potential PET-OMat"}, "values": {"host_band_gap_eV": 3.61, "stable_charges": [0, -1], "further_charges_may_be_stable": true, "transition_levels": [{"charges": "0/-1", "above_valence_band_eV": 0.1, "below_conduction_band_eV": 3.51, "kind": "shallow acceptor"}]}, "ground_state": {"method": "r²SCAN", "program": "our DFT code", "energy_above_hull_meV_per_atom": 10, "magnetic_order": "none"}, "notes_on_the_results": {"notes": ["VASP then ran HSE06 on two of the defect's structures and on the perfect cell, with the atoms held. Those are the states that were stable in r²SCAN or might become so, and the hybrid hasn't tested any other charge. The valence-band top is the perfect cell's highest level, moved by r²SCAN's step from its k-point to the true top, and the gap of 3.6 eV is HSE06's by our DFT code.", "As the Fermi level rises through the gap, the defect's charge goes from 0 to −1. (0/−1) is shallow: no deeper state of its hole was found, and a hydrogen-like model with a calculated band mass of 0.57 free-electron masses binds it by roughly 0.1 eV. No positive state was found to be stable in the gap (but no starting structure put a second hole into the first one's distortion).", "Counting from the valence-band top, the study from r²SCAN's energies, in the same gap, has (0/−1) at 0.29 eV. That study's energy at a charge of 0 isn't plain r²SCAN's, whose self-interaction tends to spread a carrier. The trapped hole's energy is taken from its orbital, as calculated in the same structure without that carrier.", "At a charge of −1, it has 4 Se at 2.46 Å, where Zn had 4 Se at 2.45 Å.", "A shallow level's depth isn't the hybrid's own, since the model takes its mass and permittivity from the study in r²SCAN. HSE06 often makes so wide a gap too narrow, by a few tenths of an eV or, in the widest, by over 2 eV, so levels may lie further from one edge or both than is given, and one just inside the true gap may be missed."]}, "run_times": {"this_property": ["Our DFT code, r²SCAN single point (8 atoms, 75 k-points): 7 s on 4 vCPUs (AMD EPYC).", "Our DFT code, HSE06 single point with band energies (8 atoms, 32 k-points, bands at 1 k-point): 26 s on 16 vCPUs (AMD EPYC).", "Our DFT code, r²SCAN single point with band energies (8 atoms, 147 k-points, bands at 4 k-points): 8 s on 4 vCPUs (AMD EPYC).", "Our DFT code, r²SCAN DFPT Γ-point phonons, permittivity and Born charges with their ground state (8 atoms, 75 k-points, further k-points of its own for the field's response): 17 s on 16 vCPUs (AMD EPYC).", "pydefect, finite-size charge corrections, 11 runs: 2 to 3 s each on 4 vCPUs (AMD EPYC), summing to 26 s.", "Its runs, timed or not, include those on the perfect crystal, and the semilocal search for the defect's structures."]}}